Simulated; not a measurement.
{"formula": "La8Sb4AsSe3", "space_group": "R-3m", "property": "optical response and colour of a metal", "method": {"name": "r²SCAN+rVV10", "program": "dft", "known_error": "In our tests on 21 metals, its reflectance near 633 nm missed the measured one by 4 percentage points in the median, but by 19 to 28 in copper, TiN and AuAl₂, and in an earlier test by 38 in VN."}, "notes": ["The spectrum is that of independent particles, without local fields or spin–orbit coupling. The free electrons' damping isn't calculated, but taken as 0.1 eV. The transitions between bands are smeared by 0.1 eV, and their lifetimes, which would smooth peaks and dips, are left out.", "A reflectance is a flat surface's at normal incidence, and the colour is that of its mirror reflection in daylight. They and ε are means over polarisations. The film is free-standing and has that mean ε, and the sunlight is AM1.5G. The sphere is far smaller than the wavelength, and a value for a range is a mean over photon energy.", "r²SCAN+rVV10 misplaces the f levels of La, so the transitions from or to them are unreliable.", "The lowest plasmon is taken as the first energy at which ε₁ rises through zero with an ε₂ under 2, or under 5 if that zero is sharp. The strongest peak of energy loss can lie far higher."], "structure": {"cell": {"a": 8.948, "c": 21.838}, "sites": [["La", "6c", 0, 0, 0.2474], ["La", "18h", 0.1647, 0.8353, 0.5797], ["Sb", "3a", 0, 0, 0], ["Sb", "9e", 0.5, 0, 0], ["As", "3b", 0, 0, 0.5], ["Se", "9d", 0.5, 0, 0.5]], "relaxed_in": "r²SCAN+rVV10", "starting_structure": "a calculated one from the Alexandria database"}, "values": {"unscreened_plasma_energy_of_free_electrons_eV": 3.53, "polarisation_of_plasmon_and_onset": "none, as they are those of the mean ε", "lowest_plasmon_eV": 1.11, "interband_onset_eV": null, "width_of_clear_window_above_plasmon_eV": 0.22, "reflectance_percent": {"450 nm": 33, "550 nm": 31, "633 nm": 31, "650 nm": 30}, "permittivity_at_633_nm": {"ε1": 8.5, "ε2": 6.3}, "interband_ε2": {"0.5 eV": 3.4, "0.75 eV": 1.6, "1 eV": 0.93, "1.25 eV": 0.75, "1.5 eV": 2.3, "2 eV": 6.3, "3 eV": 8.4, "5 eV": 7.6}, "colour_CIELAB": {"L*": 63, "a*": -1, "b*": -2, "C*": 2}, "sunlight_absorbed_by_an_opaque_piece_percent": 64, "daylight_through_a_10_nm_film_percent": 48, "width_of_hyperbolic_range_eV": 0.0, "absorption_of_a_small_sphere_in_water_um2_per_um3": {"400 to 700 nm": 11, "700 to 1350 nm": 11}, "mean_interband_ε2_from_800_to_2500_nm": 1.5}, "ground_state": {"method": "r²SCAN+rVV10", "program": "dft", "energy_above_hull_meV_per_atom": 12, "magnetic_order": "none"}, "notes_on_the_results": {"notes": ["The free electrons' plasma energy is 3.53 eV (3.5 across c and 3.6 along c). With the transitions between bands, the lowest plasmon lies at 1.11 eV, where the mean ε₁ rises through zero and ε₂, with the free electrons' part, is 1.7.", "Up to 8 eV, the mean ε₂ of the transitions between bands has a local peak of 9.1 at 3.6 eV. It is already over 1 at 0.3 eV, the lowest energy that is looked at, so no onset is given. But it falls under 1 higher up. Counting only energies below 5 eV, it stays there longest from 0.97 eV, and that stretch ends at 1.34 eV. It stays under 1 from the plasmon up to 1.34 eV, which is a clear window of 0.22 eV.", "Between 0.5 and 5 eV, a small sphere of it in water absorbs with its most prominent peak at 0.99 eV, where its cross-section for each volume is 47 μm² per μm³ and ε is −3.1 + 2.0i. The sphere's plasmon needs ε₁ near −3.5 and a small ε₂."]}, "run_times": {"this_property": ["r²SCAN+rVV10 single point with independent-particle optics (16 atoms, 5×5×5 k-mesh, 338 bands, k·p interpolation between the k-points): 79 s on 16 vCPUs (AMD EPYC)."]}}